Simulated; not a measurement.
{"formula": "K5AgBr6", "space_group": "C2/m", "property": "Bader charges", "method": {"name": "r²SCAN+rVV10, with Bader's analysis of the density", "program": "our DFT code", "known_error": "In our tests on over 100 crystals, our DFT code's and VASP's mean charges of an element differed by 0.01 e in the median, and by about 0.3 e at most, in perchlorates, where our DFT code's match a calculation with all the electrons."}, "notes": ["A Bader charge is not an oxidation state: in a salt it's usually smaller, and in an alloy it also counts how the atoms share the space.", "Our own script averages the atoms' charges, and gives any maximum of the density on a bond between two like atoms of a non-metal or metalloid to those atoms.", "The remaining notes are on the crystal's structure and ground state.", "r²SCAN+rVV10 puts Cu's and Ag's filled d levels too high, so such a compound's gap is typically 1 to 2 eV too narrow, and can close."], "structure": {"cell": {"a": 7.828, "b": 13.585, "c": 7.814, "beta": 109.52}, "sites": [["K", "2a", 0, 0, 0], ["K", "4g", 0, 0.3293, 0], ["K", "4h", 0, 0.1659, 0.5], ["Ag", "2d", 0, 0.5, 0.5], ["Br", "4i", 0.2712, 0, 0.7344], ["Br", "8j", 0.2355, 0.3435, 0.7372]], "relaxed_in": "r²SCAN+rVV10", "starting_structure": "a calculated one from the Alexandria database"}, "values": {"mean_charges_e": {"K": 0.83, "Ag": 0.55, "Br": -0.78}, "mean_basin_volumes_Å3": {"K": 21.5, "Ag": 22.3, "Br": 43.6}}, "ground_state": {"method": "r²SCAN+rVV10", "program": "our DFT code", "energy_above_hull_meV_per_atom": 27, "magnetic_order": "none"}, "run_times": {"this_property": ["Our DFT code, r²SCAN+rVV10 single point with Bader charges (12 atoms, 108 k-points): 16 s on 16 vCPUs (Intel Xeon)."]}}